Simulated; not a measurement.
{"formula": "Ac2MnCrO6", "space_group": "Cmmm", "property": "orbital make-up of the electronic states", "method": {"name": "r²SCAN+U (U = 1.7 eV on Mn and 1 eV on Cr), with Löwdin's projections of the states", "program": "our DFT code", "known_error": "In our tests on eleven compounds of Cr to Ni, VASP's U, which acts on other orbitals than our DFT code's, gave the d states 1 to 9 points more of the valence edge, in one made the lowest empty state another band's, and moved the d states' centre up by up to 0.4 eV and the anion's p down by up to 0.6 in the five where those were compared, while another choice of orbitals often changes a share by 10 to 60% of itself."}, "notes": ["Our DFT code projects the states on free atoms' orbitals, made orthogonal by Löwdin's method, and our own script averages over energy, so counts and shares are approximate.", "A shell's centre is the mean energy of the middle 80% of its filled states, over all its element's atoms, and its marks are the means around their 10% and 90% points. Its count includes its share of the bonds, so a formally empty shell has one too.", "What a shell has below the lowest energy that is counted, as in the 2s bands of N, O and F, is left out, so its count can be short.", "Energies are from the Fermi level, and states are counted down to −12 eV. A shell may have gaps between its marks, so its centre is a mean and needn't be a level. Weight in a distant band can pull a mark far out, and the centre too.", "The U lowers the filled states of the shell that it acts on and raises the empty ones, so these figures depend on its size.", "Densities of states are of both spins, and are converged to about 5%, except beside narrow peaks and in dips. Those at the Fermi level are averaged over about 0.1 eV, so beside a steep edge they take in its tail.", "The rest of the states lies in shells that aren't named, such as most elements' outer s, or in no orbital, as between the atoms. Most metals' empty p shells aren't projected on, so their neighbours' counts and shares take in part of that weight.", "The d shell of Ac is wide enough to take in part of the neighbours' states, so its weight in the filled states and at the Fermi level can be too high.", "The f shell of Ac is empty in the free atom, so its count is mixed in from other states, and its weight in the filled states and at the Fermi level depends much on the projection.", "The values leave out spin–orbit coupling.", "The remaining notes are on the crystal's structure and ground state.", "r²SCAN+U can choose the wrong magnetic order, or give one to a crystal that really has none.", "With a U, an order of the d orbitals can distort a crystal far more than it really does."], "caution": "The crystal's structure or ground state is in some doubt; see the notes after the results.", "structure": {"cell": {"a": 7.743, "b": 8.127, "c": 3.946}, "sites": [["Mn", "2a", 0, 0, 0], ["Cr", "2b", 0.5, 0, 0], ["Ac", "4f", 0.25, 0.25, 0.5], ["O", "2c", 0.5, 0, 0.5], ["O", "2d", 0, 0, 0.5], ["O", "4g", 0.245, 0, 0], ["O", "4i", 0, 0.2578, 0]], "relaxed_in": "r²SCAN+U (U = 1.7 eV on Mn and 1 eV on Cr)", "starting_structure": "a calculated one from the Alexandria database"}, "values": {"filled_shells": {"Mn 3d": {"electrons_per_atom": 4.9, "centre_eV": -4.54, "lower_mark_eV": -6.5, "upper_mark_eV": -1.6}, "Cr 3d": {"electrons_per_atom": 4.1, "centre_eV": -3.07, "lower_mark_eV": -5.7, "upper_mark_eV": -0.8}, "Ac 6d": {"electrons_per_atom": 1.0, "centre_eV": -4.41, "lower_mark_eV": -6.2, "upper_mark_eV": -2.3}, "Ac 5f": {"electrons_per_atom": 0.4, "centre_eV": -3.99, "lower_mark_eV": -6.3, "upper_mark_eV": -2.2}, "O 2p": {"electrons_per_atom": 4.9, "centre_eV": -4.01, "lower_mark_eV": -6.1, "upper_mark_eV": -2.2}}, "states_at_the_fermi_level_per_eV_per_atom": 0.042, "mean_states_per_eV_per_atom_in_ranges_from_the_fermi_level": {"−1.5 to 0 eV": 0.25, "−0.3 to 0 eV": 0.062, "0 to 0.3 eV": 0.032, "0 to 1.5 eV": 0.047}, "shares_at_the_fermi_level_percent": {"Mn 3d": 48, "O 2p": 40, "Cr 3d": 5, "the rest": 6}, "states_at_the_fermi_level_per_eV_per_atom_of_its_element": {"Mn 3d": 0.2, "Cr 3d": 0.022, "Ac 6d": 0.001, "Ac 5f": 0.001, "O 2p": 0.028}}, "ground_state": {"method": "r²SCAN+U", "program": "our DFT code", "energy_above_hull_meV_per_atom": 32, "magnetic_order": "antiferromagnetic", "kind_of_order_is_decided_in_this_method": false}, "notes_on_the_results": {"notes": ["Within 1.5 eV of the Fermi level the density of states, per eV and atom and averaged over about 0.1 eV, is highest (0.56) at −1.10 eV. It stays above half of that from −1.33 to −0.68 eV. Within 1.5 eV of the Fermi level it is lowest (0.027) at +0.10 eV.", "The remaining notes are on the crystal's structure and ground state.", "The crystal's relaxation began in space group P4/mmm with 10 atoms in the primitive cell, and didn't keep that symmetry.", "The magnetic order is undecided, since the lowest states are too close to rank with confidence.", "Against the structure on which the magnetic orders were first compared, the lowest one's relaxation strains the crystal by up to 2.4% and shifts atoms by up to 0.06 Å.", "The magnetic order is in doubt, since the runs that ranked the orders may have filled the orbitals differently.", "The electrons with a U may settle in several states, and this is the lowest that a search found in this cell.", "The crystal comes out as a metal with its U, which suits insulators: a U favours moments, and an order of charges or orbitals that would open a gap can be missed."]}, "run_times": {"this_property": ["Our DFT code, r²SCAN+U single point with density of states (20 atoms, 225 k-points, 1,224-point k-mesh for the density of states, spin-polarised): 2.1 min on 16 vCPUs (Intel Xeon)."]}}